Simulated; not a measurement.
{"material": "amorphous Al₄₆Nb₂₄Hf₂₂Ta₈ oxide", "family": "optical oxide films and glasses", "design": {"base": "Al", "second": "Ta", "second_percent": 8, "third": "Hf", "third_percent": 22, "fourth": "Nb", "fourth_percent": 24}, "nominal_atomic_percent": {"Al": 15.7, "Hf": 7.51, "Nb": 8.19, "O": 65.87, "Ta": 2.73}, "method": "One cell of this glass, which learned potentials quenched from the melt and DFT then relaxed. One cell's values scatter about the glass's. Springs kept the hot anions from pairing. So fast a quench leaves more disorder than a real glass has, and the composition may really crystallise or unmix. VASP then calculated the cells in r²SCAN+rVV10 at one k-point, without spin. A cell counts as relaxed if no force is over 0.15 eV/Å. A learned potential proposes how the ions follow a strain or a field, and directions in which it slides are pinned. That can leave one cell's modulus a fifth too high. The moduli are Voigt's averages, an upper bound. Neighbours are counted within 1.32 times the cation's usual distance to its three nearest anions, and their means are over the cations. The mean bond length averages each kind of bond's median. The formation energy is from the elements' crystals and molecules, whose runs had their own cutoff and k-meshes, with no correction. The electrons' responses are plain r²SCAN's. The spectrum is of independent electrons on a finer mesh, with the empty bands raised by HSE06's shift. Tauc's line is fitted where α is 30,000 to 200,000 per cm, and no gap is given where it ends well below the cells' lowest transitions. The index is at 633 nm, from ε∞ in a finite field, with that spectrum's dispersion.", "check_against_measurements": {"summary": "Against measurements on dense films and bulk glasses of oxides and oxynitrides, this method's mean error, and its root-mean-square error in a change, were: density 1% low and 5% (45 cases); Young's modulus 18% low and 21% (29 cases); index 1% high and 3% (34 cases); dielectric constant κ 3% low and 37% (76 cases); Tauc gap 13% low and 23% (31 cases, and 1 with no value). Over amorphous materials of all sorts, they were 1% high and 2% for 50 bond lengths, and 1% high and 13% for 53 coordination numbers. No formation energy or thermal conductivity was compared.", "properties": {"density": {"bar": "met", "least_change_taken_as_resolved": "12%"}, "Young's modulus": {"bar": "missed, with an error in a change of 21% (23% among films), against a bar of 11% and 64% for predicting no change", "least_change_taken_as_resolved": "26%"}, "refractive index": {"bar": "missed, with an error in a change of 4.1% among films, against a bar of 3.5% and 19% for predicting no change", "least_change_taken_as_resolved": "7%"}, "dielectric constant κ": {"bar": "missed, with an error in a change of 37% (45% among films), against a bar of 15% and 90% for predicting no change", "least_change_taken_as_resolved": "57%"}, "Tauc gap": {"bar": "missed, with an error in a change of 23%, against a bar of 9% and 39% for predicting no change", "least_change_taken_as_resolved": "26%"}, "mean bond length": {"bar": "missed, with an error in a change of 2.7% among films, against a bar of 2% and 22% for predicting no change", "least_change_taken_as_resolved": "4%"}, "mean coordination number": {"bar": "missed, with an error in a change of 13% (15% among films), against a bar of 10% and 69% for predicting no change", "least_change_taken_as_resolved": "17%"}}}, "atoms_in_the_cell": {"Al": 15, "Hf": 7, "Nb": 8, "O": 64, "Ta": 3}, "density_g_per_cm3": 5.588, "youngs_modulus_gpa": 126.497, "mean_coordination": 5.485, "mean_bond_length_angstrom": 1.955, "formation_energy_ev_per_atom": -3.192, "static_dielectric_constant": 15.305, "refractive_index": 1.981, "tauc_gap_ev": 4.398, "bulk_modulus_gpa": 109.846, "shear_modulus_gpa": 48.353, "electronic_dielectric_constant": 3.791, "hse06_gap_between_levels_at_gamma_ev": 4.205, "failures": [], "structure_from_the_learned_potential": {"cubic_cell_side_angstrom": 10.58, "positions_angstrom": {"Al": [[4.241, 10.529, 8.288], [7.344, 2.988, 8.05], [0.026, 3.513, 3.761], [7.155, 1.853, 3.11], [2.883, 5.263, 9.96], [1.142, 10.306, 9.407], [7.936, 5.633, 9.604], [5.873, 4.316, 0.849], [5.247, 4.415, 4.054], [8.498, 5.77, 6.9], [2.205, 2.315, 7.935], [3.508, 5.828, 2.289], [4.478, 3.102, 9.506], [0.861, 4.872, 6.405], [5.481, 4.724, 6.912]], "Hf": [[2.028, 7.683, 8.077], [5.276, 1.856, 5.833], [0.133, 7.223, 10.46], [10.235, 6.572, 3.779], [2.561, 10.505, 5.486], [7.256, 7.714, 1.338], [4.863, 9.983, 3.299]], "Nb": [[5.633, 0.676, 0.299], [1.669, 8.489, 2.518], [7.117, 7.436, 4.521], [3.968, 8.44, 0.068], [8.345, 9.987, 9.842], [3.472, 6.961, 5.357], [7.205, 10.122, 6.286], [10.182, 1.904, 6.663]], "O": [[1.775, 0.894, 0.188], [2.775, 3.551, 9.058], [10.056, 0.051, 10.297], [0.266, 10.203, 2.364], [8.791, 6.595, 5.319], [4.481, 8.356, 4.676], [4.614, 6.263, 6.665], [6.416, 0.38, 4.668], [6.982, 1.576, 6.897], [8.791, 8.093, 10.544], [7.379, 3.259, 1.857], [9.554, 5.506, 10.462], [1.348, 6.121, 9.29], [4.619, 3.795, 5.677], [6.205, 2.877, 4.169], [4.019, 0.898, 4.503], [3.341, 1.254, 7.006], [0.425, 8.623, 8.861], [5.004, 4.79, 2.294], [7.841, 6.629, 8.265], [1.975, 6.232, 6.595], [4.264, 10.064, 1.304], [1.779, 8.614, 0.498], [10.03, 5.156, 7.285], [0.603, 4.929, 4.637], [8.234, 9.288, 4.62], [0.024, 8.605, 4.131], [1.277, 3.161, 6.705], [8.795, 1.076, 3.125], [2.5, 8.666, 6.293], [3.674, 5.544, 4.08], [7.243, 1.026, 9.833], [9.086, 2.454, 7.945], [5.442, 7.471, 0.52], [7.642, 3.878, 9.668], [1.819, 7.093, 3.825], [9.724, 4.59, 2.603], [5.17, 9.621, 9.597], [2.768, 9.608, 8.809], [0.952, 1.019, 8.098], [9.715, 2.812, 5.106], [3.531, 7.096, 9.327], [6.295, 8.464, 2.997], [5.363, 2.62, 0.445], [0.913, 2.396, 2.727], [7.254, 4.468, 6.874], [0.189, 7.226, 1.89], [0.767, 0.597, 5.115], [5.46, 3.293, 8.038], [5.29, 10.32, 6.885], [7.206, 5.647, 0.716], [7.1, 9.692, 0.735], [2.655, 9.769, 3.528], [8.031, 9.677, 8.077], [4.304, 1.296, 9.421], [5.993, 0.86, 2.23], [9.863, 2.578, 0.53], [6.282, 5.814, 4.519], [8.37, 7.075, 2.918], [6.717, 8.249, 6.174], [2.419, 5.324, 1.06], [3.461, 7.652, 2.0], [9.149, 0.331, 6.063], [4.67, 4.799, 10.129]], "Ta": [[0.418, 1.235, 1.342], [8.853, 4.042, 0.99], [9.747, 10.335, 4.194]]}}, "structure_relaxed_by_dft": {"cubic_cell_side_angstrom": 10.562, "positions_angstrom": {"Al": [[4.232, 10.507, 8.255], [7.338, 2.976, 8.041], [0.027, 3.513, 3.755], [7.137, 1.826, 3.131], [2.878, 5.257, 9.949], [1.136, 10.284, 9.399], [7.9, 5.626, 9.594], [5.861, 4.295, 0.872], [5.231, 4.409, 4.053], [8.483, 5.765, 6.889], [2.199, 2.309, 7.925], [3.481, 5.834, 2.307], [4.472, 3.096, 9.491], [0.864, 4.867, 6.401], [5.478, 4.722, 6.906]], "Hf": [[2.014, 7.665, 8.064], [5.274, 1.861, 5.827], [0.122, 7.203, 10.442], [10.209, 6.556, 3.774], [2.578, 10.477, 5.469], [7.238, 7.708, 1.335], [4.848, 9.97, 3.268]], "Nb": [[5.621, 0.671, 0.287], [1.661, 8.469, 2.507], [7.096, 7.435, 4.511], [3.967, 8.417, 0.051], [8.331, 9.966, 9.812], [3.481, 6.952, 5.358], [7.198, 10.107, 6.256], [10.169, 1.901, 6.653]], "O": [[1.782, 0.891, 0.183], [2.77, 3.551, 9.041], [10.04, 0.051, 10.292], [0.265, 10.171, 2.357], [8.771, 6.595, 5.314], [4.487, 8.356, 4.666], [4.623, 6.268, 6.674], [6.44, 0.407, 4.635], [6.973, 1.555, 6.906], [8.769, 8.084, 10.527], [7.346, 3.253, 1.861], [9.525, 5.498, 10.44], [1.341, 6.108, 9.272], [4.6, 3.797, 5.678], [6.2, 2.88, 4.176], [4.031, 0.896, 4.494], [3.327, 1.247, 6.991], [0.411, 8.607, 8.854], [4.971, 4.777, 2.299], [7.81, 6.621, 8.252], [1.987, 6.213, 6.587], [4.244, 10.046, 1.275], [1.782, 8.601, 0.492], [10.02, 5.169, 7.281], [0.601, 4.921, 4.636], [8.228, 9.269, 4.605], [0.054, 8.584, 4.134], [1.276, 3.159, 6.696], [8.792, 1.072, 3.114], [2.502, 8.637, 6.279], [3.668, 5.534, 4.091], [7.237, 1.029, 9.807], [9.082, 2.465, 7.938], [5.436, 7.442, 0.506], [7.619, 3.869, 9.651], [1.826, 7.047, 3.79], [9.704, 4.589, 2.608], [5.172, 9.598, 9.554], [2.764, 9.58, 8.798], [0.947, 1.014, 8.09], [9.696, 2.808, 5.097], [3.522, 7.064, 9.307], [6.28, 8.462, 2.98], [5.351, 2.604, 0.444], [0.915, 2.394, 2.729], [7.249, 4.456, 6.856], [0.172, 7.234, 1.887], [0.78, 0.597, 5.117], [5.453, 3.28, 8.02], [5.268, 10.307, 6.841], [7.195, 5.629, 0.734], [7.074, 9.679, 0.721], [2.652, 9.756, 3.517], [8.026, 9.674, 8.046], [4.292, 1.289, 9.393], [5.976, 0.858, 2.22], [9.835, 2.565, 0.534], [6.266, 5.807, 4.508], [8.354, 7.073, 2.913], [6.707, 8.234, 6.176], [2.398, 5.337, 1.066], [3.473, 7.655, 2.004], [9.138, 0.327, 6.046], [4.665, 4.786, 10.127]], "Ta": [[0.42, 1.233, 1.337], [8.825, 4.034, 0.993], [9.755, 10.314, 4.187]]}}, "run_times": ["melt and quench on the learned potential PET-MAD-S 1.6 (with VASP's single points, to correct its pressure), 6 runs (97 to 99 atoms): 6,715 to 9,174 s each on 4 vCPUs (AMD EPYC).", "r²SCAN+rVV10 relaxation in VASP, 6 runs (97 to 99 atoms): 270 to 745 s each on 16 vCPUs (AMD EPYC, Intel Xeon).", "r²SCAN response to a field in VASP, 4 runs (97 to 99 atoms): 924 to 2,026 s each on 16 vCPUs (AMD EPYC, Intel Xeon).", "r²SCAN+rVV10 force constants in VASP, 4 runs (97 to 99 atoms): 606 to 1,348 s each on 16 vCPUs (AMD EPYC).", "r²SCAN+rVV10 elastic constants in VASP, 6 runs (97 to 99 atoms): 641 to 1,576 s each on 16 vCPUs (AMD EPYC, Intel Xeon).", "HSE06 levels in VASP, 4 runs (97 to 99 atoms): 162 to 255 s each on 16 vCPUs (AMD EPYC).", "r²SCAN optical spectrum in VASP, 4 runs (97 to 99 atoms): 531 to 1,367 s each on 16 vCPUs (AMD EPYC, Intel Xeon)."]}